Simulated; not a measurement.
{"material": "amorphous Si₅₉Ge₃₀B₁₁ oxide", "family": "silicate glasses and oxynitrides", "design": {"base": "Si", "second": "B", "second_percent": 11, "third": "Ge", "third_percent": 30, "fourth": null, "fourth_percent": 0, "nitrogen": 0}, "nominal_atomic_percent": {"B": 3.74, "Ge": 10.19, "O": 66.04, "Si": 20.03}, "method": "One cell of this glass, which learned potentials quenched from the melt and DFT then relaxed. One cell's values scatter about the glass's. Springs kept the hot anions from pairing. So fast a quench leaves more disorder than a real glass has, and the composition may really crystallise or unmix. VASP then calculated the cells in r²SCAN+rVV10 at one k-point, without spin. A cell counts as relaxed if no force is over 0.15 eV/Å. A learned potential proposes how the ions follow a strain or a field, and directions in which it slides are pinned. That can leave one cell's modulus a fifth too high. The moduli are Voigt's averages, an upper bound. Neighbours are counted within 1.32 times the cation's usual distance to its three nearest anions, and their means are over the cations. The mean bond length averages each kind of bond's median. The formation energy is from the elements' crystals and molecules, whose runs had their own cutoff and k-meshes, with no correction. The electrons' responses are plain r²SCAN's. The spectrum is of independent electrons on a finer mesh, with the empty bands raised by HSE06's shift. Tauc's line is fitted where α is 30,000 to 200,000 per cm, and no gap is given where it ends well below the cells' lowest transitions. The index is at 633 nm, from ε∞ in a finite field, with that spectrum's dispersion.", "check_against_measurements": {"summary": "Against measurements on dense films and bulk glasses of oxides and oxynitrides, this method's mean error, and its root-mean-square error in a change, were: density 1% low and 5% (45 cases); Young's modulus 18% low and 21% (29 cases); index 1% high and 3% (34 cases); dielectric constant κ 3% low and 37% (76 cases); Tauc gap 13% low and 23% (31 cases, and 1 with no value). Over amorphous materials of all sorts, they were 1% high and 2% for 50 bond lengths, and 1% high and 13% for 53 coordination numbers. No formation energy or thermal conductivity was compared.", "properties": {"density": {"bar": "met", "least_change_taken_as_resolved": "12%"}, "Young's modulus": {"bar": "missed, with an error in a change of 21% (23% among films), against a bar of 11% and 64% for predicting no change", "least_change_taken_as_resolved": "26%"}, "refractive index": {"bar": "missed, with an error in a change of 4.1% among films, against a bar of 3.5% and 19% for predicting no change", "least_change_taken_as_resolved": "7%"}, "dielectric constant κ": {"bar": "missed, with an error in a change of 37% (45% among films), against a bar of 15% and 90% for predicting no change", "least_change_taken_as_resolved": "57%"}, "Tauc gap": {"bar": "missed, with an error in a change of 23%, against a bar of 9% and 39% for predicting no change", "least_change_taken_as_resolved": "26%"}, "mean bond length": {"bar": "missed, with an error in a change of 2.7% among films, against a bar of 2% and 22% for predicting no change", "least_change_taken_as_resolved": "4%"}, "mean coordination number": {"bar": "missed, with an error in a change of 13% (15% among films), against a bar of 10% and 69% for predicting no change", "least_change_taken_as_resolved": "17%"}}}, "atoms_in_the_cell": {"B": 4, "Ge": 10, "O": 66, "Si": 20}, "density_g_per_cm3": 2.492, "youngs_modulus_gpa": 52.146, "mean_coordination": 3.882, "mean_bond_length_angstrom": 1.635, "formation_energy_ev_per_atom": -2.532, "static_dielectric_constant": 3.98, "refractive_index": 1.484, "tauc_gap_ev": 6.533, "bulk_modulus_gpa": 35.18, "shear_modulus_gpa": 20.809, "electronic_dielectric_constant": 2.176, "hse06_gap_between_levels_at_gamma_ev": 6.272, "failures": [], "structure_from_the_learned_potential": {"cubic_cell_side_angstrom": 11.71, "positions_angstrom": {"B": [[7.113, 5.368, 7.891], [9.01, 5.302, 9.556], [0.612, 5.113, 11.086], [4.1, 5.429, 1.543]], "Ge": [[9.792, 1.36, 2.995], [10.718, 7.432, 6.661], [2.266, 3.019, 1.861], [9.402, 4.739, 6.319], [6.781, 9.441, 7.882], [10.956, 1.997, 5.905], [7.748, 9.544, 0.195], [6.065, 5.885, 3.742], [2.844, 9.551, 3.278], [3.255, 0.078, 1.328]], "O": [[3.192, 4.496, 2.028], [9.055, 7.682, 6.143], [8.648, 9.394, 4.287], [0.28, 4.265, 10.061], [4.003, 5.878, 0.272], [11.423, 8.493, 7.856], [0.1, 7.443, 5.322], [3.298, 4.988, 6.895], [8.703, 9.905, 1.62], [6.115, 9.199, 0.667], [10.534, 5.758, 7.209], [1.588, 6.061, 10.914], [11.698, 5.029, 0.597], [0.392, 0.355, 11.178], [10.808, 0.954, 1.649], [1.707, 8.29, 3.473], [8.427, 9.647, 8.551], [3.595, 9.862, 8.578], [9.723, 3.047, 6.54], [1.149, 9.777, 9.931], [9.592, 4.96, 4.602], [6.498, 11.13, 8.43], [2.215, 5.95, 4.639], [9.768, 6.128, 10.335], [3.459, 1.765, 1.692], [10.451, 2.475, 11.302], [7.717, 4.974, 6.723], [10.555, 7.349, 0.832], [8.27, 8.025, 11.284], [1.138, 2.564, 0.61], [3.864, 7.329, 7.758], [3.882, 0.206, 6.883], [1.278, 2.881, 3.285], [3.667, 5.315, 9.459], [9.419, 4.008, 9.373], [7.839, 5.732, 9.0], [2.148, 10.865, 2.346], [3.197, 3.47, 4.878], [2.868, 11.243, 11.438], [5.8, 8.493, 8.971], [10.675, 0.553, 6.812], [2.386, 0.966, 4.741], [7.866, 10.928, 10.843], [8.563, 0.181, 3.321], [5.764, 5.448, 7.9], [9.54, 5.326, 2.083], [4.893, 11.329, 1.595], [10.895, 10.92, 8.938], [0.178, 6.277, 2.931], [5.103, 5.992, 2.288], [10.911, 1.367, 4.301], [7.059, 7.251, 4.243], [9.016, 2.895, 2.887], [11.111, 2.011, 8.878], [3.538, 7.814, 10.297], [4.889, 5.544, 4.969], [6.539, 10.147, 3.122], [3.464, 10.264, 4.74], [0.825, 2.761, 5.927], [7.234, 4.653, 3.377], [6.756, 8.94, 6.224], [4.247, 8.892, 2.477], [1.792, 10.815, 6.735], [10.585, 8.67, 10.32], [2.164, 0.313, 9.107], [8.833, 0.684, 8.855]], "Si": [[2.875, 11.453, 5.653], [7.873, 8.295, 5.205], [10.944, 6.007, 1.649], [7.944, 11.101, 9.229], [8.837, 4.457, 3.25], [3.174, 6.268, 10.67], [1.054, 6.96, 4.116], [10.746, 3.225, 9.897], [3.385, 5.022, 5.285], [1.599, 11.271, 10.446], [11.557, 1.59, 0.375], [4.184, 5.747, 7.989], [11.432, 9.426, 9.198], [10.393, 0.631, 8.395], [1.91, 2.512, 4.737], [2.873, 11.154, 7.951], [9.796, 7.544, 11.122], [5.442, 9.865, 1.971], [4.17, 8.413, 8.927], [8.144, 10.351, 3.079]]}}, "structure_relaxed_by_dft": {"cubic_cell_side_angstrom": 11.673, "positions_angstrom": {"B": [[7.089, 5.362, 7.864], [9.009, 5.305, 9.505], [0.61, 5.125, 11.027], [4.079, 5.456, 1.551]], "Ge": [[9.78, 1.319, 2.991], [10.691, 7.381, 6.674], [2.243, 3.039, 1.866], [9.361, 4.698, 6.297], [6.776, 9.418, 7.862], [10.915, 1.96, 5.885], [7.718, 9.5, 0.187], [6.051, 5.85, 3.74], [2.8, 9.494, 3.236], [3.239, 0.087, 1.341]], "O": [[3.208, 4.488, 2.031], [9.02, 7.634, 6.177], [8.664, 9.324, 4.279], [0.3, 4.255, 10.014], [3.915, 5.957, 0.309], [11.399, 8.429, 7.881], [0.1, 7.417, 5.33], [3.28, 4.964, 6.899], [8.689, 9.83, 1.609], [6.074, 9.181, 0.643], [10.505, 5.699, 7.204], [1.536, 6.119, 10.829], [0.026, 5.012, 0.596], [0.405, 0.347, 11.133], [10.789, 0.938, 1.635], [1.67, 8.231, 3.438], [8.418, 9.623, 8.536], [3.616, 9.877, 8.501], [9.653, 2.995, 6.487], [1.191, 9.751, 9.896], [9.564, 4.962, 4.586], [6.485, 11.111, 8.394], [2.196, 5.912, 4.641], [9.782, 6.125, 10.281], [3.424, 1.761, 1.773], [10.424, 2.463, 11.245], [7.675, 4.943, 6.694], [10.509, 7.311, 0.852], [8.235, 7.979, 11.231], [1.15, 2.55, 0.596], [3.841, 7.329, 7.722], [3.841, 0.254, 6.8], [1.226, 2.959, 3.279], [3.661, 5.349, 9.462], [9.409, 4.005, 9.318], [7.838, 5.741, 8.955], [2.097, 10.793, 2.285], [3.185, 3.439, 4.872], [2.911, 11.263, 11.382], [5.791, 8.472, 8.949], [10.637, 0.511, 6.787], [2.306, 0.964, 4.668], [7.843, 10.9, 10.82], [8.547, 0.143, 3.309], [5.742, 5.458, 7.886], [9.507, 5.258, 2.054], [4.864, 11.286, 1.664], [10.879, 10.881, 8.927], [0.154, 6.207, 2.95], [5.111, 5.995, 2.277], [10.913, 1.304, 4.286], [7.052, 7.205, 4.255], [8.994, 2.851, 2.924], [11.111, 2.007, 8.822], [3.501, 7.86, 10.252], [4.863, 5.523, 4.959], [6.536, 10.05, 3.118], [3.419, 10.234, 4.69], [0.803, 2.766, 5.921], [7.208, 4.611, 3.37], [6.745, 8.931, 6.199], [4.22, 8.827, 2.466], [1.762, 10.793, 6.693], [10.572, 8.68, 10.345], [2.162, 0.343, 9.056], [8.824, 0.697, 8.843]], "Si": [[2.824, 11.432, 5.587], [7.866, 8.251, 5.205], [10.908, 5.961, 1.649], [7.924, 11.082, 9.208], [8.811, 4.418, 3.246], [3.13, 6.323, 10.643], [1.031, 6.911, 4.115], [10.732, 3.216, 9.842], [3.368, 4.991, 5.288], [1.628, 11.253, 10.403], [11.53, 1.58, 0.361], [4.165, 5.747, 7.978], [11.421, 9.394, 9.199], [10.379, 0.621, 8.371], [1.868, 2.523, 4.712], [2.862, 11.156, 7.888], [9.774, 7.524, 11.096], [5.418, 9.808, 1.979], [4.159, 8.423, 8.882], [8.141, 10.273, 3.073]]}}, "run_times": ["melt and quench on the learned potential PET-MAD-S 1.6 (with VASP's single points, to correct its pressure), 6 runs (98 to 100 atoms): 6,222 to 13,178 s each on 4 vCPUs (AMD EPYC).", "r²SCAN+rVV10 relaxation in VASP, 6 runs (98 to 100 atoms): 395 to 1,220 s each on 16 vCPUs (AMD EPYC, Intel Xeon).", "r²SCAN response to a field in VASP, 4 runs (100 atoms): 1,898 to 2,149 s each on 16 vCPUs (AMD EPYC).", "r²SCAN response to a field in VASP (again, by damped steps, as the Born charges had missed their sum rule), 3 runs (100 atoms): 2,402 to 3,167 s each on 16 vCPUs (AMD EPYC).", "r²SCAN+rVV10 force constants in VASP, 4 runs (100 atoms): 999 to 1,543 s each on 16 vCPUs (AMD EPYC).", "r²SCAN+rVV10 elastic constants in VASP, 6 runs (98 to 100 atoms): 1,985 to 2,795 s each on 16 vCPUs (AMD EPYC).", "HSE06 levels in VASP, 4 runs (100 atoms): 169 to 328 s each on 16 vCPUs (AMD EPYC, Intel Xeon).", "r²SCAN optical spectrum in VASP, 4 runs (100 atoms): 737 to 1,221 s each on 16 vCPUs (AMD EPYC)."]}